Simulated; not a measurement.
{"formula": "VMoNiIr", "space_group": "Pmmm", "property": "orbital make-up of the electronic states", "method": {"name": "r²SCAN, with Löwdin's projections of the states", "program": "our DFT code", "known_error": "In our tests on 61 crystals, our DFT code and VASP agreed within 0.05 eV on a centre and 1 point on a share nine times in ten, but another choice of orbitals often changes a share by 10 to 60% of itself, and typically moves a centre by 0.1 eV, or by 0.3 for an early metal's d and 0.7 for a metal's p."}, "notes": ["Our DFT code projects the states on free atoms' orbitals, made orthogonal by Löwdin's method, and our own script averages over energy, so counts and shares are approximate.", "A shell's centre is the mean energy of the middle 80% of its filled states, over all its element's atoms, and its marks are the means around their 10% and 90% points. Its count includes its share of the bonds, so a formally empty shell has one too.", "Energies are from the Fermi level, and states are counted down to −12 eV, or −17 for V 3d and Mo 4d. A shell may have gaps between its marks, so its centre is a mean and needn't be a level. Weight in a distant band can pull a mark far out, and the centre too.", "Densities of states are of both spins, and are converged to about 5%, except beside narrow peaks and in dips. Those at the Fermi level are averaged over about 0.1 eV, so beside a steep edge they take in its tail.", "The rest of the states lies in shells that aren't named, such as most elements' outer s, or in no orbital, as between the atoms. Most metals' empty p shells aren't projected on, so their neighbours' counts and shares take in part of that weight.", "These states are calculated without spin–orbit coupling, which would split Ir 5d."], "structure": {"cell": {"a": 3.661, "b": 3.765, "c": 3.839}, "sites": [["V", "1a", 0, 0, 0], ["Mo", "1f", 0.5, 0.5, 0], ["Ni", "1g", 0, 0.5, 0.5], ["Ir", "1d", 0.5, 0, 0.5]], "relaxed_in": "r²SCAN", "starting_structure": "a calculated one from the Alexandria database"}, "values": {"filled_shells": {"V 3d": {"electrons_per_atom": 3.9, "centre_eV": -2.1, "lower_mark_eV": -4.9, "upper_mark_eV": -0.4}, "Mo 4d": {"electrons_per_atom": 5.3, "centre_eV": -2.92, "lower_mark_eV": -5.5, "upper_mark_eV": -0.7}, "Ni 3d": {"electrons_per_atom": 8.7, "centre_eV": -2.25, "lower_mark_eV": -4.2, "upper_mark_eV": -1.0}, "Ir 5d": {"electrons_per_atom": 7.9, "centre_eV": -3.71, "lower_mark_eV": -5.4, "upper_mark_eV": -1.3}}, "states_at_the_fermi_level_per_eV_per_atom": 0.59, "mean_states_per_eV_per_atom_in_ranges_from_the_fermi_level": {"−1.5 to 0 eV": 1.13, "−0.3 to 0 eV": 0.65, "0 to 0.3 eV": 0.56, "0 to 1.5 eV": 0.9}, "shares_at_the_fermi_level_percent": {"V 3d": 31, "Mo 4d": 28, "Ni 3d": 17, "Ir 5d": 14, "the rest": 10}, "states_at_the_fermi_level_per_eV_per_atom_of_its_element": {"V 3d": 0.72, "Mo 4d": 0.67, "Ni 3d": 0.4, "Ir 5d": 0.32}}, "ground_state": {"method": "r²SCAN", "program": "our DFT code", "energy_above_hull_meV_per_atom": 40, "magnetic_order": "none"}, "notes_on_the_results": {"notes": ["Within 1.5 eV of the Fermi level the density of states, per eV and atom and averaged over about 0.1 eV, is highest (1.82) at the lower end of that range. Within 1.5 eV of the Fermi level it is lowest (0.55) at +0.15 eV."]}, "run_times": {"this_property": ["Our DFT code, r²SCAN single point with density of states (4 atoms, 900 k-points, 5,202-point k-mesh for the density of states): 36 s on 4 vCPUs (AMD EPYC)."]}}